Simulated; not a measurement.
{"material": "amorphous SiO₂/largely crystalline HfO₂ with an oxide layer of 75% Ta and 25% Sn", "family": "dipole layers between amorphous silica and largely crystalline hafnia", "design": {"dopant": "Ta", "codopant": "Sn", "share": 25}, "added_cations_1e14_per_cm2": {"Sn": 1.81, "Ta": 5.44}, "method": "Learned potentials made this structure. NEP89 quenched the two films, and PET-MAD relaxed them, and then, with every mass set to 25 u, melted the middle of the stack at 5000 K, held it at 3200 K for 4.5 ps, cooled it to 1400 K in 9 ps and then to 100 K, and relaxed it. r²SCAN at 500 eV (PAW, Γ point, dipole correction) then relaxed it for up to 12 steps, towards 0.12 eV/Å. Atoms tagged 0 stayed where the potentials put them, and those tagged 2 moved as one body. The undoped stacks' and crystalline oxides' values were calculated beforehand in the DFT code, with the same PAW files. A threshold shift is the vacuum step of a blank, which is the same stack with a layer of HfO₂, less this stack's.", "check_against_measurements": "This method missed its check: for six elements, differences between mean shifts were 0.32 V off, where 0.25 was allowed and predicting no change gives 0.44. That supports a large change's direction, and not its size. The other quantities are unchecked. No measured shift was compared for Sn.", "limits": "There is no silicon channel, gate metal or fixed charge, and the layer was put at the interface by hand. The potentials have no explicit long-range electrostatics. PET-MAD's energies favour large dipoles more than r²SCAN's do, so it probably exaggerates differences between layers. The slab's free faces can set its gap. The melt's height is fixed by an assumed volume for each oxide, which the added thickness mostly repeats.", "note": "This is one small glass. Its step scatters from glass to glass by 0.6 to 1.2 V, depending on the layer, so only the mean of many is a prediction. A state's shares are as the DFT code divides it among the atoms, and another division would give other shares.", "zero_of_the_shifts": "The blank only adds HfO₂ to HfO₂, which should shift nothing, yet its vacuum step lies 0.26 ± 0.05 V from that of the stack with no layer, for an unknown cause. So the zero of these shifts is unsure by about that much, and those from the blank were mostly more negative than the measured ones. This layer's mean shift is negative from the blank and positive from the stack with no layer, so the calculation doesn't show which way it moves a threshold.", "threshold_shift_of_all_cells_V": {"mean": -0.155, "standard_error": 0.073, "cells": 118, "mean_from_the_stack_with_no_layer": 0.145}, "r2SCAN": {"vacuum_step_hafnia_less_silica_eV": -2.342, "slab_gap_eV": 3.863, "highest_filled_state_shares": {"O": 0.96, "Si": 0.03, "Hf": 0.0, "Ta": 0.01, "Sn": 0.0}, "lowest_empty_state_shares": {"O": 0.39, "Si": 0.0, "Hf": 0.6, "Ta": 0.0, "Sn": 0.0}, "threshold_shift_V": 1.374, "largest_force_left_eV_per_angstrom": 0.099, "dopants": {"Sn": {"effective_coordination_number": 4.56, "oxygen_bond_angstrom": 1.988, "share_of_its_oxygens_on_Si": 0.25, "share_of_its_oxygens_on_Hf": 0.25}, "Ta": {"effective_coordination_number": 4.86, "oxygen_bond_angstrom": 1.925, "share_of_its_oxygens_on_Si": 0.32, "share_of_its_oxygens_on_Hf": 0.36}}, "Si_O_Si_bridges": 42, "oxygens_on_one_Si": 12, "O_O_bonds": 0}, "structure_from_the_learned_potentials": {"cell_angstrom": [10.5, 10.5, 30.0], "elements": "O O O Si O O Si O O Si Si Si O O Si Si O Si O Si O Si Si Si O O Si O Si O O O Si Si O O Si O O Si O O Si O O O O O O O O O O Si O Si Si O O Si O O O O O O O O Si O O O O Hf Hf O O O O O O O O Hf Hf O O Hf O O O Hf O O O O Hf Hf O O O O Hf O Hf O O O Hf O Hf Hf O O O O O Hf Hf Hf O O O Hf Hf O O Hf O Hf O O O Hf O Hf O O O O Hf O Hf O Ta O O Ta O O Ta O O O Sn O O O Ta O O Ta O O O O Ta O Sn O O", "tags": "011011110011110001000010000011011101011110111101000011001110011110001010212112212221211212111111112222111222212212111221122122111222221121122211111111111111111111111111111", "positions_angstrom": [[9.99, 1.163, 5.497], [6.664, 0.84, 10.977], [7.443, 7.003, 12.838], [6.334, 0.602, 7.287], [10.304, 8.141, 9.462], [7.148, 4.406, 12.523], [8.313, 3.585, 11.775], [0.904, 9.56, 11.331], [8.33, 4.993, 7.989], [7.31, 4.896, 9.254], [0.025, 1.708, 9.338], [4.381, 8.543, 10.065], [8.615, 9.569, 10.588], [1.698, 3.669, 12.301], [10.016, 8.405, 7.878], [2.273, 7.023, 7.107], [2.165, 5.665, 6.209], [6.718, 5.881, 11.986], [5.89, 4.426, 8.573], [10.462, 2.546, 6.286], [2.137, 4.033, 8.278], [7.879, 7.685, 6.064], [2.119, 2.219, 12.862], [8.198, 4.75, 6.373], [9.816, 9.944, 7.377], [5.176, 10.099, 6.735], [4.969, 8.501, 6.957], [7.59, 0.715, 6.268], [6.117, 10.139, 11.919], [7.024, 6.061, 10.356], [8.616, 7.689, 7.501], [4.877, 0.128, 12.817], [0.532, 4.128, 11.299], [10.017, 8.81, 10.931], [2.608, 6.528, 8.632], [7.926, 3.684, 10.183], [9.007, 10.452, 6.052], [2.838, 6.01, 13.27], [3.41, 4.97, 10.642], [7.836, 0.335, 9.973], [2.438, 1.164, 11.672], [3.49, 7.952, 6.512], [3.664, 6.086, 11.85], [9.685, 8.093, 12.351], [9.012, 1.325, 9.639], [4.23, 6.881, 15.55], [8.546, 9.016, 5.3], [0.357, 2.832, 10.391], [6.987, 0.029, 8.652], [0.841, 7.789, 7.156], [8.214, 6.169, 5.53], [1.482, 3.083, 5.925], [3.572, 7.465, 10.98], [4.367, 3.083, 17.217], [6.249, 7.796, 6.219], [5.566, 3.624, 7.174], [2.316, 5.179, 9.453], [1.749, 6.137, 16.578], [1.202, 0.612, 9.37], [2.477, 4.132, 6.693], [10.492, 2.224, 7.869], [8.566, 2.122, 12.379], [5.684, 8.908, 10.975], [3.333, 9.791, 10.008], [5.169, 5.925, 12.336], [5.664, 2.043, 7.487], [4.088, 3.887, 6.546], [4.992, 8.235, 8.546], [2.014, 0.004, 10.63], [6.736, 4.058, 6.126], [0.942, 5.336, 10.309], [9.41, 3.754, 5.943], [3.612, 0.414, 22.686], [9.275, 0.522, 20.486], [2.199, 5.671, 23.171], [3.354, 2.881, 18.482], [10.08, 7.993, 18.348], [8.82, 2.173, 24.651], [8.822, 9.168, 24.652], [2.596, 5.647, 21.21], [1.084, 0.422, 22.886], [6.335, 3.923, 22.886], [0.762, 9.172, 24.698], [6.581, 5.511, 19.062], [10.116, 0.421, 24.278], [7.759, 3.878, 19.209], [7.298, 8.847, 17.329], [2.2, 9.171, 23.172], [4.414, 1.646, 16.416], [8.821, 5.673, 24.653], [10.212, 2.415, 20.304], [9.108, 4.038, 20.662], [9.007, 7.468, 15.386], [3.418, 10.307, 14.969], [7.626, 5.656, 21.065], [4.631, 9.279, 17.162], [3.539, 7.275, 20.497], [6.541, 2.114, 19.466], [8.863, 7.416, 22.694], [3.57, 9.169, 24.644], [8.864, 0.417, 22.695], [0.762, 2.172, 24.699], [1.22, 9.151, 19.124], [2.677, 9.201, 20.907], [0.753, 5.561, 18.246], [6.336, 0.424, 22.886], [3.611, 3.918, 22.688], [1.083, 3.921, 22.883], [4.864, 7.421, 24.273], [1.622, 4.199, 19.484], [7.452, 9.172, 23.179], [2.198, 2.172, 23.171], [5.198, 8.01, 19.718], [6.01, 2.172, 24.699], [4.747, 5.386, 19.829], [9.314, 5.634, 17.545], [7.772, 2.159, 21.105], [4.863, 0.42, 24.272], [10.116, 3.921, 24.277], [1.301, 2.215, 18.773], [2.374, 2.079, 20.933], [1.085, 7.421, 22.885], [6.337, 7.423, 22.888], [3.406, 3.93, 20.465], [4.864, 3.921, 24.272], [6.01, 5.671, 24.7], [1.059, 1.614, 13.906], [6.659, 9.249, 19.201], [2.046, 7.214, 19.163], [7.45, 2.172, 23.178], [3.569, 2.17, 24.642], [3.57, 5.673, 24.643], [0.763, 5.67, 24.698], [10.116, 7.42, 24.277], [0.177, 0.423, 18.991], [9.12, 7.458, 20.625], [3.613, 7.417, 22.686], [5.408, 0.324, 19.468], [7.731, 9.194, 20.967], [8.861, 3.92, 22.695], [7.451, 5.672, 23.18], [6.01, 9.174, 24.699], [3.765, 0.621, 20.578], [9.203, 9.974, 14.534], [8.676, 7.353, 17.224], [3.976, 4.256, 16.169], [10.124, 5.751, 20.18], [8.4, 8.38, 13.764], [2.727, 0.275, 18.858], [1.689, 1.4, 16.783], [2.82, 5.472, 15.199], [1.745, 9.124, 17.11], [6.592, 6.386, 17.157], [9.125, 2.37, 15.438], [0.537, 2.606, 15.592], [5.769, 3.401, 17.984], [7.739, 7.261, 19.178], [9.657, 4.487, 12.03], [3.007, 10.382, 16.809], [6.537, 8.415, 14.833], [7.876, 0.574, 19.059], [4.649, 1.167, 14.372], [6.447, 1.544, 14.559], [10.316, 9.103, 20.716], [1.556, 4.142, 14.901], [4.94, 2.44, 20.677], [5.608, 7.875, 16.27], [7.362, 9.876, 12.917], [8.357, 1.175, 14.085], [0.471, 3.537, 17.464], [3.592, 2.492, 13.61]]}, "structure_after_r2SCAN": {"cell_angstrom": [10.5, 10.5, 30.0], "elements": "O O O Si O O Si O O Si Si Si O O Si Si O Si O Si O Si Si Si O O Si O Si O O O Si Si O O Si O O Si O O Si O O O O O O O O O O Si O Si Si O O Si O O O O O O O O Si O O O O Hf Hf O O O O O O O O Hf Hf O O Hf O O O Hf O O O O Hf Hf O O O O Hf O Hf O O O Hf O Hf Hf O O O O O Hf Hf Hf O O O Hf Hf O O Hf O Hf O O O Hf O Hf O O O O Hf O Hf O Ta O O Ta O O Ta O O O Sn O O O Ta O O Ta O O O O Ta O Sn O O", "tags": "011011110011110001000010000011011101011110111101000011001110011110001010212112212221211212111111112222111222212212111221122122111222221121122211111111111111111111111111111", "positions_angstrom": [[9.99, 1.163, 5.497], [6.688, 0.856, 10.967], [7.458, 6.998, 12.816], [6.334, 0.602, 7.287], [10.31, 8.141, 9.458], [7.133, 4.411, 12.516], [8.314, 3.605, 11.771], [0.95, 9.54, 11.335], [8.33, 4.993, 7.989], [7.31, 4.896, 9.254], [0.016, 1.722, 9.337], [4.387, 8.565, 10.048], [8.666, 9.617, 10.59], [1.692, 3.696, 12.291], [10.016, 8.405, 7.878], [2.273, 7.023, 7.107], [2.165, 5.665, 6.209], [6.716, 5.883, 11.963], [5.89, 4.426, 8.573], [10.462, 2.546, 6.286], [2.137, 4.033, 8.278], [7.879, 7.685, 6.064], [2.122, 2.243, 12.832], [8.198, 4.75, 6.373], [9.816, 9.944, 7.377], [5.176, 10.099, 6.735], [4.969, 8.501, 6.957], [7.59, 0.715, 6.268], [6.132, 10.148, 11.883], [7.026, 6.07, 10.344], [8.616, 7.689, 7.501], [4.879, 0.152, 12.751], [0.52, 4.144, 11.291], [10.05, 8.822, 10.914], [2.608, 6.528, 8.632], [7.929, 3.692, 10.185], [9.007, 10.452, 6.052], [2.843, 6.039, 13.242], [3.405, 4.989, 10.631], [7.852, 0.352, 9.954], [2.436, 1.188, 11.646], [3.49, 7.952, 6.512], [3.669, 6.111, 11.817], [9.706, 8.085, 12.32], [8.993, 1.372, 9.613], [4.266, 6.881, 15.567], [8.546, 9.016, 5.3], [0.348, 2.838, 10.4], [6.987, 0.029, 8.652], [0.841, 7.789, 7.156], [8.214, 6.169, 5.53], [1.482, 3.083, 5.925], [3.57, 7.498, 10.969], [4.454, 3.092, 17.134], [6.249, 7.796, 6.219], [5.566, 3.624, 7.174], [2.306, 5.18, 9.443], [1.788, 6.16, 16.52], [1.173, 0.606, 9.381], [2.477, 4.132, 6.693], [10.492, 2.224, 7.869], [8.594, 2.143, 12.369], [5.699, 8.915, 10.95], [3.35, 9.822, 9.988], [5.17, 5.948, 12.313], [5.664, 2.043, 7.487], [4.088, 3.887, 6.546], [4.992, 8.235, 8.546], [2.025, 0.013, 10.618], [6.736, 4.058, 6.126], [0.93, 5.345, 10.294], [9.41, 3.754, 5.943], [3.784, 0.436, 22.601], [9.394, 0.539, 20.406], [2.371, 5.693, 23.086], [3.453, 2.907, 18.409], [10.167, 8.012, 18.298], [8.992, 2.195, 24.565], [8.994, 9.19, 24.566], [2.746, 5.67, 21.129], [1.256, 0.444, 22.8], [6.507, 3.945, 22.801], [0.934, 9.194, 24.612], [6.707, 5.536, 18.979], [10.288, 0.443, 24.193], [7.864, 3.894, 19.13], [7.376, 8.848, 17.248], [2.372, 9.193, 23.086], [4.458, 1.651, 16.35], [8.993, 5.695, 24.568], [10.34, 2.429, 20.257], [9.224, 4.046, 20.57], [9.079, 7.455, 15.316], [3.449, 10.321, 14.886], [7.759, 5.674, 20.986], [4.7, 9.314, 17.094], [3.663, 7.292, 20.401], [6.663, 2.129, 19.365], [9.035, 7.438, 22.608], [3.742, 9.191, 24.559], [9.036, 0.439, 22.61], [0.934, 2.194, 24.614], [1.335, 9.17, 19.05], [2.82, 9.221, 20.828], [0.839, 5.562, 18.186], [6.508, 0.446, 22.8], [3.783, 3.94, 22.602], [1.255, 3.943, 22.798], [5.036, 7.443, 24.187], [1.739, 4.229, 19.427], [7.624, 9.194, 23.093], [2.37, 2.194, 23.085], [5.322, 8.027, 19.621], [6.182, 2.194, 24.614], [4.859, 5.414, 19.704], [9.384, 5.646, 17.498], [7.9, 2.177, 21.014], [5.035, 0.442, 24.186], [10.288, 3.943, 24.192], [1.412, 2.235, 18.721], [2.517, 2.104, 20.858], [1.257, 7.443, 22.8], [6.509, 7.445, 22.802], [3.542, 3.959, 20.369], [5.036, 3.943, 24.187], [6.182, 5.693, 24.615], [1.069, 1.635, 13.883], [6.781, 9.268, 19.12], [2.159, 7.239, 19.092], [7.622, 2.194, 23.092], [3.741, 2.192, 24.556], [3.742, 5.695, 24.557], [0.935, 5.692, 24.612], [10.288, 7.442, 24.192], [0.297, 0.443, 18.935], [9.253, 7.484, 20.532], [3.785, 7.439, 22.601], [5.539, 0.332, 19.412], [7.865, 9.212, 20.893], [9.033, 3.942, 22.61], [7.623, 5.694, 23.094], [6.182, 9.196, 24.614], [3.889, 0.64, 20.485], [9.2, 9.981, 14.516], [8.767, 7.36, 17.151], [4.034, 4.264, 16.104], [10.237, 5.76, 20.112], [8.422, 8.378, 13.714], [2.845, 0.302, 18.782], [1.747, 1.426, 16.735], [2.858, 5.481, 15.146], [1.807, 9.154, 17.045], [6.695, 6.399, 17.094], [9.152, 2.356, 15.432], [0.563, 2.62, 15.567], [5.875, 3.383, 17.876], [7.846, 7.291, 19.111], [9.652, 4.513, 12.033], [3.075, 10.409, 16.723], [6.548, 8.419, 14.775], [8.004, 0.583, 18.974], [4.673, 1.194, 14.297], [6.475, 1.557, 14.508], [10.449, 9.119, 20.654], [1.6, 4.144, 14.883], [5.072, 2.467, 20.568], [5.664, 7.882, 16.23], [7.372, 9.865, 12.882], [8.379, 1.184, 14.058], [0.511, 3.546, 17.445], [3.604, 2.523, 13.561]]}, "run_times": ["melt and quench of 2 cells with the learned potential PET-MAD, 64 runs (171 atoms): 2,475 to 5,397 s each on 4 vCPUs (AMD EPYC, Intel Xeon).", "r²SCAN relaxation, 128 runs (171 atoms): 139 to 2,448 s each on 16 vCPUs (AMD EPYC, Intel Xeon).", "HSE06 single point, 4 runs (171 atoms): 484 to 1,053 s each on 16 vCPUs (AMD EPYC, Intel Xeon)."]}